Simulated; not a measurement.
{"formula": "HfZrO4", "space_group": "P-1", "property": "a dopant's or impurity's charge states, levels and formation energy", "of": {"defect": "interstitial P"}, "series": ["Guests between the atoms in HfZrO4 (P-1)", "P between the atoms in different crystals"], "results": {"r²SCAN": {"method": {"name": "r²SCAN supercell at one k-point, searched from several starting structures in PBEsol, corrected for its size, and set against HSE06's band edges, with the energies of the states that are stable or nearly so from a larger supercell of 144 atoms", "program": "VASP 6.6.1 for the supercells and the alignment of the band edges, and our DFT code for the host's permittivities, gap in HSE06 and competing phases, with our own scripts for the search, the relaxations and the size correction", "known_error": "As it's run here, against 10 measured levels of interstitials (all in Si or Ge), this method was 0.08 eV off on average, or 7% of the gap (18% at worst), where guessing mid-gap is 27% off. Any that it didn't find in the gap (2) count as at its edge. That passed our mark. The tests of the method as it's run here weren't blind: the calculation, and our rules for which values count, were refined after results on those cases had been seen, though nothing was fitted to them. Formation energies were checked only for 8 interstitial 3d metals in Si, and were 0.43 eV (16%) from measured ones on average, and mostly too low.", "formation_energies": "They are VASP's, all lowered by 0.04 eV, which is our DFT code's difference from it on single points at a charge of +3, each with its own elements. That is because VASP's PAW files here are lighter. At a charge of +5 the shifted energy still lies about 0.14 eV above our DFT code's."}, "values": {"host_band_gap_in_HSE06_eV": 5.38, "stable_charges": [5, 3, 1, -1, -3], "transition_levels": [{"charges": "+5/+3", "above_valence_band_eV": 1.8, "below_conduction_band_eV": 3.58}, {"charges": "+3/+1", "above_valence_band_eV": 3.46, "below_conduction_band_eV": 1.92}, {"charges": "+1/-1", "above_valence_band_eV": 4.03, "below_conduction_band_eV": 1.35}, {"charges": "-1/-3", "above_valence_band_eV": 4.38, "below_conduction_band_eV": 1.0}], "formation_energy_with_fermi_level_at_valence_band_top_eV": {"+5": -9.6, "+4": -6.92, "+3": -6.01, "+2": -1.64, "+1": 0.91, "-1": 8.96, "-2": 13.77, "-3": 17.72}, "formation_energy_with_fermi_level_in_mid_gap_eV": 2.06, "growth_for_these_energies": {"favours_the_defect": "most", "chemical_potentials_from_elements_at_0_K_eV": {"P": 0.0}, "in_equilibrium_with": ["elemental P"]}, "capture_of_a_carrier": {"charge_before": -3, "captures": "hole", "zero_phonon_line_eV": 3.95, "relaxation_energy_eV": 1.07, "mean_phonon_energy_meV": 49, "huang_rhys_factor": 22.0, "classical_barrier_to_nonradiative_capture_eV": 1.93, "emission_peak_if_radiative_eV": 2.88, "emission_width_at_300_K_eV": 0.63}}, "bader_charges": {"method": "Bader's partition of r²SCAN's density in our DFT code, on VASP's structures and spins, in units of e. They are usually much smaller than formal charges.", "by_the_cell's_charge": {"+5": {"guest": 3.77, "nearest_neighbours": [{"element": "O", "count": 5, "mean_charge": -1.48, "in_the_perfect_crystal": -1.34}]}, "+3": {"guest": 2.44, "nearest_neighbours": [{"element": "O", "count": 3, "mean_charge": -1.51, "in_the_perfect_crystal": -1.36}]}, "+1": {"guest": 1.0, "nearest_neighbours": [{"element": "O", "count": 2, "mean_charge": -1.43, "in_the_perfect_crystal": -1.33}]}, "−1": {"guest": -0.2, "nearest_neighbours": [{"element": "O", "count": 1, "mean_charge": -1.37, "in_the_perfect_crystal": -1.33}]}, "−3": {"guest": -1.26, "nearest_neighbours": [{"element": "Hf", "count": 2, "mean_charge": 2.58, "in_the_perfect_crystal": 2.73}, {"element": "Zr", "count": 4, "mean_charge": 2.54, "in_the_perfect_crystal": 2.69}, {"element": "O", "count": 7, "mean_charge": -1.35, "in_the_perfect_crystal": -1.35}]}}}, "second_code": {"method": "Our DFT code repeated the stable states in r²SCAN as single points on VASP's structures and spins, with its own PAW files and its own energies of the elements. It then searched each for a lower electronic state, with the spin free and the atoms held. The structures, the band edges, any change in a larger supercell and any hydrogen-like estimate are taken from the first calculation, so those aren't checked.", "levels_above_valence_band": {"(+5/+3)": {"VASP_eV": 1.8, "dft_eV": 1.87, "difference_as_percent_of_the_gap": 1.3}, "(+3/+1)": {"VASP_eV": 3.46, "dft_eV": 3.49, "difference_as_percent_of_the_gap": 0.6}, "(+1/−1)": {"VASP_eV": 4.03, "dft_eV": 4.03, "difference_as_percent_of_the_gap": 0.1}, "(−1/−3)": {"VASP_eV": 4.38, "dft_eV": 4.37, "difference_as_percent_of_the_gap": -0.2}}, "formation_energy_from_the_elements_in_mid_gap": {"VASP_eV": 2.1, "dft_eV": 2.06, "difference_as_percent": -1.7}, "search_by_charge": {"+5": "It found no state more than 0.05 eV lower.", "+3": "It found no state more than 0.05 eV lower.", "+1": "It found no state more than 0.05 eV lower.", "−1": "It found no state more than 0.05 eV lower.", "−3": "It found no state more than 0.05 eV lower."}}, "g0w0": {"method": "Our DFT code ran G₀W₀ from r²SCAN, without spin–orbit coupling, on the host's own cell, with a k-mesh of 3×3×3, and on the defect's closed shells, with the supercell's 72 sites and one k-point. A closed shell's quasiparticle gives the level with the atoms held, and our own code corrects that for the cell's size, taking its charge as a point. VASP's energy of the relaxation that follows is added where an electron leaves, and subtracted where one arrives. A level that takes several electrons at once is the mean of its steps. These levels weren't converged in the cell's size or checked against measurements, and a d or f level can depend strongly on the functional from which G₀W₀ starts.", "host's_gap_eV": 5.74, "levels": {"(+5/+3)": {"r²SCAN's_level_as_percent_of_HSE06's_gap": 33, "G₀W₀'s_level_above_its_valence_band_eV": 1.83, "as_percent_of_its_gap": 32, "steps": [{"from_charge": 5, "to_charge": 4, "G₀W₀'s_level_with_the_atoms_held_eV": 4.7, "r²SCAN's_relaxation_energy_eV": 1.62, "change_in_a_larger_supercell_eV": -0.08}, {"from_charge": 3, "to_charge": 4, "G₀W₀'s_level_with_the_atoms_held_eV": -0.24, "r²SCAN's_relaxation_energy_eV": 0.92, "change_in_a_larger_supercell_eV": -0.01}]}, "(−1/−3)": {"r²SCAN's_level_as_percent_of_HSE06's_gap": 81, "G₀W₀'s_level_above_its_valence_band_eV": 4.62, "as_percent_of_its_gap": 81, "steps": [{"from_charge": -1, "to_charge": -2, "G₀W₀'s_level_with_the_atoms_held_eV": 5.94, "r²SCAN's_relaxation_energy_eV": 0.82, "change_in_a_larger_supercell_eV": 0.07}, {"from_charge": -3, "to_charge": -2, "G₀W₀'s_level_with_the_atoms_held_eV": 2.87, "r²SCAN's_relaxation_energy_eV": 1.07, "change_in_a_larger_supercell_eV": 0.11}]}}}}, "HSE06": {"method": {"name": "HSE06 supercell at one k-point, with the atoms relaxed from where r²SCAN left them after a search in PBEsol, and corrected for its size, with r²SCAN's changes of energy in a larger supercell of 144 atoms", "program": "Our DFT code, after the semilocal runs in VASP 6.6.1, with our own scripts for the search, the relaxations and the size correction", "known_error": "As it's run here, against 9 measured levels of interstitials (all in Si or Ge), this method was 0.13 eV off on average, or 12% of the gap (28% at worst), where guessing mid-gap is 26% off. Any that it didn't find in the gap (2) count as at its edge. That missed our pass mark, since it lacked over a fifth of the levels. It gave no value for 1 more. The tests of the method as it's run here weren't blind: the calculation, and our rules for which values count, were refined after results on those cases had been seen, though nothing was fitted to them."}, "values": {"host_band_gap_eV": 5.45, "stable_charges": [5, 3, 1, -1, -3], "transition_levels": [{"charges": "+5/+3", "above_valence_band_eV": 1.91, "below_conduction_band_eV": 3.54}, {"charges": "+3/+1", "above_valence_band_eV": 3.61, "below_conduction_band_eV": 1.84}, {"charges": "+1/-1", "above_valence_band_eV": 4.16, "below_conduction_band_eV": 1.28}, {"charges": "-1/-3", "above_valence_band_eV": 4.48, "below_conduction_band_eV": 0.97}]}}, "DD-RSH-CAM": {"method": {"name": "DD-RSH-CAM supercell at one k-point, with the atoms relaxed from where r²SCAN left them after a search in PBEsol, and corrected for its size, with r²SCAN's changes of energy in a larger supercell of 144 atoms", "program": "Our DFT code, after the semilocal runs in VASP 6.6.1, with our own scripts for the search, the relaxations and the size correction", "known_error": "As it's run here, against 9 measured levels of interstitials (all in Si or Ge), this method was 0.23 eV off on average, or 20% of the gap (54% at worst), and mostly too high, where guessing mid-gap is 26% off. Any that it didn't find in the gap (2) count as at its edge. That missed our pass mark, since it lacked over a fifth of the levels. It gave no value for 1 more. The tests of the method as it's run here weren't blind: the calculation, and our rules for which values count, were refined after results on those cases had been seen, though nothing was fitted to them."}, "values": {"host_band_gap_eV": 6.53, "stable_charges": [5, 3, 1, -1, -3], "transition_levels": [{"charges": "+5/+3", "above_valence_band_eV": 2.63, "below_conduction_band_eV": 3.89}, {"charges": "+3/+1", "above_valence_band_eV": 4.42, "below_conduction_band_eV": 2.11}, {"charges": "+1/-1", "above_valence_band_eV": 4.92, "below_conduction_band_eV": 1.6}, {"charges": "-1/-3", "above_valence_band_eV": 5.22, "below_conduction_band_eV": 1.31}]}}}, "agreement": "The functionals r²SCAN, HSE06 and DD-RSH-CAM agree that this defect can turn positive (a donor level) or negative (an acceptor level), and that it is stable at a charge of +5, +3, +1, −1 and −3. A level counts here however deep it is, and needn't dope the crystal. Of the levels that can be compared, (+5/+3) differs most: r²SCAN, HSE06 and DD-RSH-CAM put it 33%, 35% and 40% of the way up their gaps, and differ by 7% of the gap. These results aren't independent: the hybrids start from r²SCAN's structures and spins, or from each other's, and try no other charge, and r²SCAN takes HSE06's band edges.", "formation_energy_from_the_elements_in_mid_gap": {"about": "The guest comes from its element at 0 K, and any atom that it replaces returns to its own, so no compound limits their chemical potentials. The Fermi level is in the middle of HSE06's gap, and each method has its own lowest charge there. The elements have r²SCAN's structures and magnetic orders in each method, but for weak moments and moves worth under 0.05 eV, and any change that r²SCAN found in a larger supercell is added in each. Unless it's noted otherwise, the r²SCAN and rev-vdW-DF2 values are VASP's, shifted by our DFT code's difference from it on single points in r²SCAN. The HSE06 value comes from the same code and supercells as its levels, with no dispersion forces. The rev-vdW-DF2 value comes from single points in VASP on r²SCAN's structures and spins, at each charge within 0.5 eV of the lowest in r²SCAN. HSE06's and rev-vdW-DF2's formation energies haven't been checked against measurements.", "r²SCAN": {"program": "VASP, shifted towards our DFT code", "charge": 3, "energy_eV": 2.06}, "HSE06": {"program": "our DFT code", "charge": 3, "energy_eV": 1.76, "by_charge_with_fermi_level_at_valence_band_top_eV": {"+5": -10.23, "+3": -6.41, "+1": 0.81, "−1": 9.14, "−3": 18.1}}, "rev-vdW-DF2": {"program": "VASP, shifted towards our DFT code", "charge": 3, "energy_eV": 2.32}, "agreement": {"on_the_sign": "they agree", "spread_eV": 0.56, "spread_as_percent_of_the_mean_size": 27}}, "explaining_quantities": {"about": "These are for the first supercell, and the charges that came out stable, except those whose energy is only an estimate. Each functional relaxes from the last one's structure, and stops once it's predicted to gain under 8 meV more (16 in r²SCAN, after its first step), so distances may be a few hundredths of an Å off its own minimum, or still the last one's. One k-point can split bonds that should be equal, by as much as 6% for a soft centre in a narrow gap, and so a splitting of that size doesn't show a real distortion. A guest's move off its site may be false too. Orbitals are Kohn–Sham ones at the supercell's one k-point, which misses the band edges, and count from that functional's own valence-band top with no correction for the cell's charge, so they aren't transition levels. The nearest atoms needn't all be bonded.", "host_band_edges_on_r²SCAN's_structure_with_the_mean_potentials_aligned": {"r²SCAN": {"valence_band_top_eV": 0.0, "conduction_band_bottom_eV": 4.29}, "HSE06": {"valence_band_top_eV": -0.7, "conduction_band_bottom_eV": 4.68}}, "host_static_permittivity_in_r²SCAN_principal_values": [15.5, 19.6, 21.4], "r²SCAN": {"moments_and_shares": "within VASP's atomic spheres", "by_charge": {"+5": {"nearest_atoms_Å": {"O": [1.63, 1.64, 1.65, 1.65, 1.7]}, "largest_move_of_a_host_atom_Å": 0.66, "the_cell's_moment_μB": 0, "highest_filled_orbital": {"eV": -0.19, "percent_on_the_guest": 0}, "lowest_empty_orbital": {"eV": 4.17, "percent_on_the_guest": 8}}, "+3": {"nearest_atoms_Å": {"O": [1.59, 1.62, 1.62], "Hf": [2.45]}, "largest_move_of_a_host_atom_Å": 1.56, "the_cell's_moment_μB": 0, "highest_filled_orbital": {"eV": 0.42, "percent_on_the_guest": 24}, "lowest_empty_orbital": {"eV": 4.4, "percent_on_the_guest": 0}}, "+1": {"nearest_atoms_Å": {"O": [1.72, 1.78, 2.21, 2.33]}, "largest_move_of_a_host_atom_Å": 0.23, "the_cell's_moment_μB": 0, "highest_filled_orbital": {"eV": 1.47, "percent_on_the_guest": 32}, "lowest_empty_orbital": {"eV": 4.48, "percent_on_the_guest": 0}}, "-1": {"nearest_atoms_Å": {"O": [1.75, 2.5], "Zr": [2.43], "Hf": [2.51]}, "largest_move_of_a_host_atom_Å": 0.6, "the_cell's_moment_μB": 0, "highest_filled_orbital": {"eV": 1.71, "percent_on_the_guest": 30}, "lowest_empty_orbital": {"eV": 4.35, "percent_on_the_guest": 6}}, "-3": {"nearest_atoms_Å": {"Zr": [2.44, 2.6, 2.73, 2.84], "O": [2.52, 2.58, 2.6, 2.62, 2.8, 2.85], "Hf": [2.55, 2.64]}, "largest_move_of_a_host_atom_Å": 1.1, "the_cell's_moment_μB": 0, "highest_filled_orbital": {"eV": 2.08, "percent_on_the_guest": 28}, "lowest_empty_orbital": {"eV": 4.46, "percent_on_the_guest": 0}}}}, "HSE06": {"moments_and_shares": "Hirshfeld's and Voronoi's, in our DFT code", "by_charge": {"+5": {"nearest_atoms_Å": {"O": [1.62, 1.63, 1.63, 1.64, 1.68]}, "largest_move_of_a_host_atom_Å": 0.68, "the_cell's_moment_μB": 0, "highest_filled_orbital": {"eV": -0.19, "percent_on_the_guest": 0}, "lowest_empty_orbital": {"eV": 5.36, "percent_on_the_guest": 9}}, "+3": {"nearest_atoms_Å": {"O": [1.58, 1.61, 1.61], "Hf": [2.46]}, "largest_move_of_a_host_atom_Å": 1.56, "the_cell's_moment_μB": 0, "highest_filled_orbital": {"eV": 0.62, "percent_on_the_guest": 30}, "lowest_empty_orbital": {"eV": 5.55, "percent_on_the_guest": 0}}, "+1": {"nearest_atoms_Å": {"O": [1.68, 1.73, 2.26, 2.36]}, "largest_move_of_a_host_atom_Å": 0.23, "the_cell's_moment_μB": 0, "highest_filled_orbital": {"eV": 1.88, "percent_on_the_guest": 40}, "lowest_empty_orbital": {"eV": 5.66, "percent_on_the_guest": 1}}, "-1": {"nearest_atoms_Å": {"O": [1.74, 2.49], "Zr": [2.43], "Hf": [2.52]}, "largest_move_of_a_host_atom_Å": 0.57, "the_cell's_moment_μB": 0, "highest_filled_orbital": {"eV": 2.08, "percent_on_the_guest": 40}, "lowest_empty_orbital": {"eV": 5.49, "percent_on_the_guest": 13}}, "-3": {"nearest_atoms_Å": {"Zr": [2.45, 2.6, 2.73, 2.85], "O": [2.51, 2.58, 2.59, 2.61, 2.8, 2.85], "Hf": [2.55, 2.63]}, "largest_move_of_a_host_atom_Å": 1.08, "the_cell's_moment_μB": 0, "highest_filled_orbital": {"eV": 2.43, "percent_on_the_guest": 40}, "lowest_empty_orbital": {"eV": 5.62, "percent_on_the_guest": 4}}}}, "DD-RSH-CAM": {"moments_and_shares": "Hirshfeld's and Voronoi's, in our DFT code", "by_charge": {"+5": {"nearest_atoms_Å": {"O": [1.6, 1.61, 1.63, 1.64, 1.65]}, "largest_move_of_a_host_atom_Å": 0.72, "the_cell's_moment_μB": 0, "highest_filled_orbital": {"eV": -0.2, "percent_on_the_guest": 0}, "lowest_empty_orbital": {"eV": 6.45, "percent_on_the_guest": 7}}, "+3": {"nearest_atoms_Å": {"O": [1.56, 1.59, 1.59], "Hf": [2.48]}, "largest_move_of_a_host_atom_Å": 1.55, "the_cell's_moment_μB": 0, "highest_filled_orbital": {"eV": 0.86, "percent_on_the_guest": 34}, "lowest_empty_orbital": {"eV": 6.6, "percent_on_the_guest": 0}}, "+1": {"nearest_atoms_Å": {"O": [1.66, 1.69, 2.32, 2.37]}, "largest_move_of_a_host_atom_Å": 0.25, "the_cell's_moment_μB": 0, "highest_filled_orbital": {"eV": 2.25, "percent_on_the_guest": 42}, "lowest_empty_orbital": {"eV": 6.72, "percent_on_the_guest": 1}}, "-1": {"nearest_atoms_Å": {"O": [1.72, 2.53], "Zr": [2.44], "Hf": [2.52]}, "largest_move_of_a_host_atom_Å": 0.54, "the_cell's_moment_μB": 0, "highest_filled_orbital": {"eV": 2.44, "percent_on_the_guest": 42}, "lowest_empty_orbital": {"eV": 6.56, "percent_on_the_guest": 12}}, "-3": {"nearest_atoms_Å": {"Zr": [2.46, 2.6, 2.74, 2.86], "O": [2.5, 2.6, 2.6, 2.62, 2.78, 2.84], "Hf": [2.57, 2.63]}, "largest_move_of_a_host_atom_Å": 1.05, "the_cell's_moment_μB": 0, "highest_filled_orbital": {"eV": 2.75, "percent_on_the_guest": 42}, "lowest_empty_orbital": {"eV": 6.69, "percent_on_the_guest": 5}}}}}, "structure": {"host": {"relaxed_in": "r²SCAN", "relaxed_by": "our DFT code", "cell": {"a": 5.133, "b": 5.204, "c": 5.312, "alpha": 89.89, "beta": 80.57, "gamma": 89.85}, "sites": [["Hf", "2i", 0.2229, 0.4587, 0.2084], ["Zr", "2i", 0.2246, 0.0427, 0.7095], ["O", "2i", 0.0505, 0.7554, 0.9784], ["O", "2i", 0.052, 0.7403, 0.4782], ["O", "2i", 0.4289, 0.167, 0.3435], ["O", "2i", 0.4318, 0.3345, 0.8447]], "starting_structure": "an ordered model of a disordered alloy, made by putting other elements into a structure from the Materials Project or the Crystallography Open Database and relaxing it with the learned potential PET-OMat"}, "defect_in_r²SCAN": {"supercell_vectors_Å": [[-6.006, 5.199, -5.218], [-6.042, -5.209, -5.214], [-3.35, 0.023, 10.493]], "the_16_nearest_atoms_from_the_guest_by_charge_Å": {"+5": [["O", 1.5, -0.63, 0.01], ["O", -0.18, 0.82, -1.41], ["O", -0.41, -0.51, 1.51], ["O", -0.79, -1.28, -0.68], ["O", 0.19, 1.53, 0.71], ["Hf", 1.74, 0.56, 1.86], ["Hf", -2.3, 0.01, -1.58], ["O", -2.63, 1.42, -0.06], ["O", 2.63, 1.55, 0.03], ["Zr", 0.99, -2.69, -1.11], ["Zr", -1.65, -2.3, 1.21], ["Zr", 1.08, 2.72, -1.04], ["O", 1.57, -1.15, -2.49], ["O", 0.15, -3.21, 0.84], ["O", -3.16, -1.07, 0.15], ["Hf", 3.18, 0.07, -1.54]], "+3": [["O", -0.92, 0.49, 1.2], ["O", 0.72, -1.38, 0.46], ["O", 1.21, 1.07, 0.21], ["Hf", -1.19, -0.24, -2.13], ["O", -2.2, -1.01, -0.58], ["O", -1.5, 1.65, -1.55], ["O", 0.34, -1.54, -2.38], ["Hf", 2.48, -0.41, 1.43], ["O", 0.73, 1.03, -2.65], ["Zr", 0.14, 2.31, 1.86], ["Hf", -2.89, -0.45, 1.36], ["O", -1.68, -1.97, 1.99], ["O", 3.07, -1.06, -0.53], ["O", 1.75, 1.07, 2.76], ["Zr", 1.96, -2.57, -1.34], ["Zr", 1.88, 2.62, -1.36]], "+1": [["O", -0.3, 1.48, -0.83], ["O", -0.02, 0.7, 1.64], ["O", 0.04, -1.15, -1.89], ["O", 0.57, -2.08, 0.86], ["Zr", -1.82, -0.09, -1.63], ["Zr", 1.9, -0.41, 1.49], ["O", 2.5, 1.16, 0.07], ["Hf", -1.29, 2.33, 1.07], ["O", -2.44, -1.58, -0.18], ["O", -2.77, 1.11, 0.04], ["Hf", 1.3, -2.62, -1.12], ["Hf", 1.4, 2.68, -1.15], ["O", 2.89, -1.49, -0.16], ["O", 0.51, 3.26, 0.74], ["O", -1.81, -1.52, 2.42], ["O", 1.91, 1.17, -2.54]], "-1": [["O", 0.78, 1.28, 0.91], ["Zr", 2.35, -0.35, 0.48], ["O", -1.71, -1.44, -1.13], ["Hf", -0.71, 2.41, -0.06], ["O", 1.29, -2.24, -0.13], ["Zr", -0.19, 0.09, 2.65], ["O", -1.38, -1.69, 1.58], ["Zr", -1.02, 0.14, -2.51], ["O", 0.01, 1.88, -2.04], ["O", -1.8, 1.26, 1.73], ["Zr", -2.77, -0.32, 0.52], ["O", -2.36, 1.25, -0.98], ["O", 1.56, -0.93, 2.37], ["O", 0.69, -1.01, -2.82], ["Hf", -0.61, -3.02, 0.1], ["O", 2.91, 1.17, -0.95]], "-3": [["Zr", 2.35, -0.01, 0.67], ["O", 1.53, -2.0, 0.04], ["Hf", -0.5, 2.49, 0.18], ["O", 1.04, 1.84, 1.48], ["O", -1.38, -1.37, 1.73], ["Zr", -1.03, 0.31, -2.37], ["O", -1.98, -1.25, -1.17], ["Hf", -0.52, -2.58, 0.15], ["Zr", -0.12, 0.39, 2.7], ["O", 0.07, 2.07, -1.88], ["Zr", -2.78, -0.11, 0.57], ["O", -2.3, 1.47, -0.82], ["O", 0.73, -0.79, -2.73], ["O", -1.77, 1.5, 1.87], ["O", 1.62, -0.7, 2.53], ["O", 2.96, 1.46, -0.79]]}}}, "notes": {"on all the methods": ["Charges from +5 to −3 were calculated, in a supercell of 72 atoms whose images lie 9.5 Å apart. There, at one mean-value k-point, away from Γ, VASP relaxed 172 defect structures with PBEsol, and then, with r²SCAN, the best at each charge that the defect held. A relaxation stops, often at its first step in the second functional, once it is predicted to gain under 4 meV more in the first or 8 meV in the second (16 after its first step), and that gain is counted. One that runs out of steps may have up to 50 meV left. The size correction (after Kumagai and Oba) uses a static permittivity of 16 to 21 by axis. Of the structures in PBEsol, 64 began from random places, at charges of +5, +3, +1, −1, −2 and −3. Where PBEsol left other forms near the best there, the lowest few were relaxed in r²SCAN too. Last, 17 in PBEsol began from the best structure of a nearby charge, which led to a lower state at a charge of +2. That stage, with its finds carried to nearby charges, lowered the first supercell's own state by 0.27 eV at +4, 0.77 eV at +3 and 0.21 eV at +2. Since the first supercell's size can decide between close structures, two more of them, at a charge of −3, were relaxed in r²SCAN in a larger one too. No clearly lower state came of that.", "Only its likeliest places and some random ones were calculated, so a lower one may have been missed.", "A guest that takes a host atom's site, and leaves that atom between the others, can count as this defect too, but the search often misses such forms. The values aren't compared with those of the two as separate defects, which may cost less.", "Only the nearest neighbours are listed, so longer bonds may be left out.", "Every value leaves out spin–orbit coupling, which in r²SCAN hardly changes the host's gap.", "The host was relaxed with its symmetry kept. On a coarser k-mesh that both codes took, VASP's gap with the supercell's PAW files differs from our DFT code's in HSE06 by −0.027 eV (−0.5%), and in DD-RSH-CAM by −0.047 eV (−0.7%). The conduction-band bottom is set by our DFT code's gap, so depths below it from VASP's cells would change by as much against VASP's own.", "DD-RSH-CAM's share of exact exchange comes from the electronic permittivity in r²SCAN, and wasn't made self-consistent. Fitted to the screening in the random-phase approximation on r²SCAN's bands, its inverse range is 1.49 Å⁻¹.", "The search can still miss a lower structure. In 91 settled defects of a random sample, twelve further random starting structures at each charge that they held lowered the least energy at some Fermi level by over 0.1 eV in 11, in r²SCAN's first supercell. The median of those falls was 0.4 eV (17% of the gap), and the largest 1.9 eV. Counting unstable charges too, 27 of 424 states fell by over 0.1 eV. This record's values include no such further random structures.", "At a charge of +4 and +2, the search's last stage replaced its earlier state, for a gain of under 0.5 eV. That earlier state could still be the lower in a larger supercell or a hybrid.", "To scale any error here, 0.1 eV is 1.9% of this crystal's gap in HSE06. The tests and other runs of ours that the methods' notes cite mostly used earlier builds of the programs."], "on r²SCAN": ["Aligned by the mean electrostatic potential, HSE06's valence-band top lies 0.70 eV below r²SCAN's, and its conduction-band bottom 0.39 eV above r²SCAN's, whose gap is 4.29 eV with the supercell's settings. Unless it is said below, a deep level stays put while those edges move, so its depth changes by that edge's shift.", "With r²SCAN, VASP also relaxed the states that are stable or nearly so in a larger supercell, of 144 atoms whose images lie 12.4 Å apart, and corrected them likewise. That changed their energies by −0.05 eV at +5, −0.13 eV at +4, −0.15 eV at +3, +0.04 eV at +2, 0.00 eV at +1, −0.01 eV at 0, −0.01 eV at −1, +0.06 eV at −2 and +0.16 eV at −3. The results include those changes, while the structures and the relaxation that follows a capture are the first cell's. Any other charge takes the change of the nearest one that was repeated. Counting from the valence-band top, the first cell alone gave (+5/+3) at 1.85 eV; (+3/+1) at 3.38 eV; (+1/−1) at 4.03 eV; (−1/−3) at 4.29 eV. A still larger cell might move the formation energy by up to as much again, either way.", "The level (+5/+3) takes more than one electron at once (negative U), and there the charge +4 lies 0.88 eV higher. The level (+3/+1) takes more than one electron at once (negative U), and there the charge +2 lies 0.91 eV higher. The level (+1/−1) takes more than one electron at once (negative U), and there the charge 0 lies 0.54 eV higher with its electron self-trapped (and its self-interaction taken out). The level (−1/−3) takes more than one electron at once (negative U), and there the charge −2 lies 0.43 eV higher.", "At a charge of −3, it has 4 Zr at 2.44 to 2.84 Å, 7 O at 2.52 to 2.94 Å and 2 Hf at 2.55 to 2.64 Å, and one O atom has moved 1.1 Å away from it. At a charge of −1, it has 1 O at 1.75 Å. At a charge of +1, it has 2 O at 1.72 to 1.78 Å. At a charge of +3, it has 3 O at 1.59 to 1.62 Å, and one Hf atom has moved 1.6 Å away from it. At a charge of +5, it has 5 O at 1.63 to 1.70 Å.", "At a charge of −3 the defect can capture a hole from the valence-band top, which frees 3.95 eV. The atoms then move, by 4.1 amu^½ Å in mass-weighted distance, and give 1.07 eV to phonons, so the emission peaks at 2.88 eV. Of that relaxation, 0.28 eV is the correction for the cell's size, mostly for the ions' polarisation beyond it. The motion and its forces are only those within the cell. By the forces that set off that motion, the phonons' mean energy is 49 meV, and so the Huang–Rhys factor is 22. That makes the band 0.54 eV wide at half its height in the cold, and 0.63 eV at 300 K. The two states' parabolas cross 1.9 eV up, which is the classical barrier to capture without light. Any error in HSE06's gap passes into these energies. This capture is at the level (−2/−3), 3.95 eV above the valence-band top and 1.43 eV below the conduction-band bottom. That isn't among the levels above, since the state at a charge of −2 misses being stable by 0.43 eV where it comes nearest. In that state, with one unpaired electron and 51% of the atoms' spin on one P and one O, it has 3 O at 2.15 to 2.56 Å, 1 Zr at 2.41 Å and 1 Hf at 2.57 Å, and one O atom has moved 0.8 Å away from it. Stiff modes rule the phonons' mean energy, so the Huang–Rhys factor is a lower bound. The hole is taken from its band's edge, though by this method it first traps itself in this crystal, by 0.35 eV, which would lower the zero-phonon line by as much. In our tests of an earlier version of this method in GaN, emission peaks were 0.15 to 0.9 eV too low, or 4 to 26% of its gap.", "At a charge of +5 the correction for the cell's size is 3.6 eV. It takes the charge as a point, and hasn't been tested here at so high a charge, so what rests on that state is less sure than usual.", "With the Fermi level at the valence-band top, the formation energy is 5.47 eV at a charge of 0. By these runs that charge is never stable.", "With the Fermi level less than 2.00 eV above the valence-band top its energy is below zero, so it would form until it had pushed the Fermi level back.", "The size correction reaches 3.6 eV in the first supercell, so the energy at a charge of +5 and +4 is less sure. HSE06 often makes so wide a gap too narrow, by a few tenths of an eV or, in the widest, by over 2 eV, so levels may lie further from one edge or both than is given, and one just inside the true gap may be missed. The edges' error also passes into the formation energies of charged states, and of those with a shallow or localised carrier.", "The chemical potentials rest on energies at 0 K in r²SCAN, by our DFT code, of the elements, the host and any competing phases, each relaxed within its symmetry and searched for lower magnetic states in small cells. Those phases were picked from lists of known and predicted crystals by earlier calculations and learned potentials' estimates, so one may have been missed. Unmeasured cells that seem to be only the host with a little of the guest weren't counted."], "on HSE06": ["Our DFT code then relaxed the perfect cell and ten of the defect's structures in HSE06, on the same lattice. The perfect cell's atoms moved by up to 0.02 Å, which gained 0.10 eV, and the defect's structures were given the same moves beforehand. The valence-band top and the gap of 5.45 eV are HSE06's by our DFT code for the crystal's own cell, whose atoms were relaxed likewise, but on a k-mesh and with its symmetry kept. That widened the gap by 0.07 eV.", "At each structure's end our DFT code searched for a lower electronic state, with the net spin free. The atoms were held in that search, so it can miss a state that is lower only once they have moved. For the states that count it found none more than 0.03 eV lower.", "With r²SCAN, VASP also relaxed the states that are stable or nearly so in a larger supercell, of 144 atoms whose images lie 12.4 Å apart, and corrected them likewise. That changed their energies by −0.05 eV at +5, −0.13 eV at +4, −0.15 eV at +3, +0.04 eV at +2, 0.00 eV at +1, −0.01 eV at 0, −0.01 eV at −1, +0.06 eV at −2 and +0.16 eV at −3. HSE06 wasn't run in that cell, and its energies at those charges are given the same changes. Any other charge takes the change of the nearest one that was repeated.", "As the Fermi level rises through the gap, the defect's charge goes from +5 to +3, then +1, then −1, then −3. (+5/+3) lies 1.91 eV above the valence-band top and 3.54 eV below the conduction-band bottom. It takes more than one electron at once (negative U), and there the charge +4 lies 1.09 eV higher. (+3/+1) lies 3.61 eV above the valence-band top and 1.84 eV below the conduction-band bottom. It takes more than one electron at once (negative U), and there the charge +2 lies 1.09 eV higher. (+1/−1) lies 4.16 eV above the valence-band top and 1.28 eV below the conduction-band bottom. It takes more than one electron at once (negative U), and there the charge 0 lies 0.81 eV higher. (−1/−3) lies 4.48 eV above the valence-band top and 0.97 eV below the conduction-band bottom. It takes more than one electron at once (negative U), and there the charge −2 lies 0.52 eV higher.", "Counting from the valence-band top, the study from r²SCAN's energies, in HSE06's gap of 5.38 eV on r²SCAN's structure, has (+5/+3) at 1.80 eV; (+3/+1) at 3.46 eV; (+1/−1) at 4.03 eV; (−1/−3) at 4.38 eV.", "At a charge of −3, it has 4 Zr at 2.45 to 2.85 Å, 8 O at 2.51 to 2.98 Å and 2 Hf at 2.55 to 2.63 Å, and one O atom has moved 1.1 Å away from it. At a charge of −1, it has 1 O at 1.74 Å. At a charge of +1, it has 2 O at 1.68 to 1.73 Å. At a charge of +3, it has 3 O at 1.58 to 1.61 Å, and one Hf atom has moved 1.6 Å away from it. At a charge of +5, it has 5 O at 1.62 to 1.68 Å.", "The defect's own relaxation in HSE06 gained 0.04 eV at +5, 0.02 eV at +4, 0.03 eV at +3, 0.03 eV at +2, 0.04 eV at +1, 0.01 eV at 0, 0.02 eV at −1, 0.01 eV at −2 and 0.01 eV at −3.", "At a charge of +5 the correction for the cell's size is 2.3 eV. It takes the charge as a point, and hasn't been tested here at so high a charge, so what rests on that state is less sure than usual.", "HSE06 often makes so wide a gap too narrow, by a few tenths of an eV or, in the widest, by over 2 eV, so levels may lie further from one edge or both than is given, and one just inside the true gap may be missed."], "on DD-RSH-CAM": ["Our DFT code then relaxed the perfect cell and ten of the defect's structures in DD-RSH-CAM, on the same lattice. The perfect cell's atoms moved by up to 0.06 Å, which gained 0.20 eV, and the defect's structures were given the same moves beforehand. The valence-band top and the gap of 6.53 eV are DD-RSH-CAM's by our DFT code for the crystal's own cell, whose atoms were relaxed likewise, but on a k-mesh and with its symmetry kept. That widened the gap by 0.14 eV. DD-RSH-CAM's share of exact exchange falls from 100% at short range to 21% at long range, which is the inverse of the crystal's electronic permittivity, and is half way between at 0.3 Å. Where a band edge is made of d levels whose shell isn't full, DD-RSH-CAM's gap can be far too wide: by 1 to 3 eV in the monoxides from MnO to NiO (Liu et al., 2020, J. Phys.: Condens. Matter 32, 015502). In our tests it is 0.7 eV too wide in TiO₂, whose shell is empty, and in LiCoO₂, whose cobalt has no moment, it is 6.5 eV where HSE06 gives 4.2.", "At each structure's end our DFT code searched for a lower electronic state, with the net spin free. The atoms were held in that search, so it can miss a state that is lower only once they have moved. For the states that count it found none more than 0.03 eV lower.", "With r²SCAN, VASP also relaxed the states that are stable or nearly so in a larger supercell, of 144 atoms whose images lie 12.4 Å apart, and corrected them likewise. That changed their energies by −0.05 eV at +5, −0.13 eV at +4, −0.15 eV at +3, +0.04 eV at +2, 0.00 eV at +1, −0.01 eV at 0, −0.01 eV at −1, +0.06 eV at −2 and +0.16 eV at −3. DD-RSH-CAM wasn't run in that cell, and its energies at those charges are given the same changes. Any other charge takes the change of the nearest one that was repeated.", "As the Fermi level rises through the gap, the defect's charge goes from +5 to +3, then +1, then −1, then −3. (+5/+3) lies 2.63 eV above the valence-band top and 3.89 eV below the conduction-band bottom. It takes more than one electron at once (negative U), and there the charge +4 lies 1.15 eV higher. (+3/+1) lies 4.42 eV above the valence-band top and 2.11 eV below the conduction-band bottom. It takes more than one electron at once (negative U), and there the charge +2 lies 1.17 eV higher. (+1/−1) lies 4.92 eV above the valence-band top and 1.60 eV below the conduction-band bottom. It takes more than one electron at once (negative U), and there the charge 0 lies 0.78 eV higher. (−1/−3) lies 5.22 eV above the valence-band top and 1.31 eV below the conduction-band bottom. It takes more than one electron at once (negative U), and there the charge −2 lies 0.53 eV higher.", "Counting from the valence-band top, the study from r²SCAN's energies, in HSE06's gap of 5.4 eV, has (+5/+3) at 1.80 eV; (+3/+1) at 3.46 eV; (+1/−1) at 4.03 eV; (−1/−3) at 4.38 eV. That puts (+5/+3) 3.58 eV, (+3/+1) 1.92 eV, (+1/−1) 1.35 eV and (−1/−3) 1.00 eV below HSE06's conduction-band bottom.", "At a charge of −3, it has 4 Zr at 2.46 to 2.86 Å, 8 O at 2.50 to 2.98 Å and 2 Hf at 2.57 to 2.63 Å, and one O atom has moved 1.1 Å away from it. At a charge of −1, it has 1 O at 1.72 Å. At a charge of +1, it has 2 O at 1.66 to 1.69 Å. At a charge of +3, it has 3 O at 1.56 to 1.59 Å, and one Hf atom has moved 1.6 Å away from it. At a charge of +5, it has 5 O at 1.60 to 1.65 Å, and one O atom has moved 0.7 Å towards it.", "The defect's own relaxation in DD-RSH-CAM gained 0.18 eV at +5, 0.10 eV at +4, 0.11 eV at +3, 0.11 eV at +2, 0.12 eV at +1, 0.05 eV at 0, 0.10 eV at −1, 0.05 eV at −2 and 0.06 eV at −3.", "At a charge of +5 the correction for the cell's size is 2.3 eV. It takes the charge as a point, and hasn't been tested here at so high a charge, so what rests on that state is less sure than usual."]}, "run_times": ["HSE06 single point, with a search for lower states, in our DFT code (72 atoms): 518 s on 8 vCPUs (AMD EPYC).", "HSE06 relaxation, with a search for lower states, in our DFT code, 11 runs (72 to 73 atoms): 307 to 3,054 s each on 8 vCPUs (AMD EPYC, Intel Xeon).", "HSE06 band edges of the host in our DFT code (12 atoms): 26 s on 16 vCPUs (AMD EPYC).", "HSE06 relaxation of the host's own cell in our DFT code (12 atoms): 180 s on 8 vCPUs (Intel Xeon).", "HSE06 band edges of the host in our DFT code (12 atoms): 40 s on 8 vCPUs (AMD EPYC).", "DD-RSH-CAM single point, with a search for lower states, in our DFT code (72 atoms): 738 s on 8 vCPUs (AMD EPYC).", "DD-RSH-CAM relaxation, with a search for lower states, in our DFT code, 11 runs (72 to 73 atoms): 609 to 5,663 s each on 8 vCPUs (AMD EPYC, Intel Xeon).", "DD-RSH-CAM band edges of the host in our DFT code (12 atoms): 32 s on 16 vCPUs (AMD EPYC).", "DD-RSH-CAM relaxation of the host's own cell in our DFT code (12 atoms): 278 s on 8 vCPUs (Intel Xeon).", "DD-RSH-CAM band edges of the host in our DFT code (12 atoms): 132 s on 8 vCPUs (AMD EPYC).", "HSE06 single point of a reference in our DFT code (4 atoms): 20 s on 8 vCPUs (AMD EPYC).", "r²SCAN single point, with a search for lower states, in our DFT code, 6 runs (72 to 73 atoms): 38 to 136 s each on 8 vCPUs (AMD EPYC, Intel Xeon).", "r²SCAN single point of a reference in our DFT code (4 atoms): 3 s on 8 vCPUs (AMD EPYC).", "G₀W₀ of the host in our DFT code (12 atoms): 14 s on 16 vCPUs (AMD EPYC).", "G₀W₀ of a doped supercell in our DFT code, 4 runs (73 atoms): 181 to 294 s each on 16 vCPUs (Intel Xeon)."]}